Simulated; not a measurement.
{"formula": "Y4CoAu3", "space_group": "P4/mmm", "property": "magnetocrystalline anisotropy and orbital moments", "method": {"name": "r²SCAN with spin–orbit coupling, in the projected form, by second variation, summed by tetrahedra", "program": "dft", "known_error": "On 20 ferromagnetic metals in our tests, given their measured structures and orders, it had the measured easy direction for 16 and the anisotropy constant within a factor of two for 10, but another order can reverse its sign. r²SCAN has no unique form for spins that can tilt. On 60 random magnets with small cells, in the DFT code but with smearing, older PAW data and coarser k-meshes, the spin–orbit part in its multicollinear form, which we trust less, differed from the projected form's by a median of 21%, and had the other sign for 6. In the projected form, second variation came within 10% of self-consistent runs for 56 of the 58 of those that had both."}, "notes": ["With so heavy an element, second variation can be a third off a self-consistent result.", "The anisotropy is for 0 K, and includes the dipolar energy. We haven't tested the orbital moments against measurements.", "An element's sites are numbered as they come in the structure.", "The remaining notes are on the crystal's structure and ground state.", "r²SCAN puts the magnetic metals Cr, Fe and Co too low in energy beside many of their compounds, so one that has been made can seem unstable, most of all where that element is among its competing phases.", "r²SCAN can give a metal moments that are too large, or that the real one lacks, and can choose the wrong order."], "structure": {"cell": {"a": 3.541, "c": 14.195}, "sites": [["Y", "2g", 0, 0, 0.1163], ["Y", "2g", 0, 0, 0.372], ["Co", "1c", 0.5, 0.5, 0], ["Au", "1d", 0.5, 0.5, 0.5], ["Au", "2h", 0.5, 0.5, 0.2434]], "relaxed_in": "r²SCAN", "starting_structure": "a calculated one from the Alexandria database"}, "values": {"anisotropy_constant_MJ_per_m3": 0.96, "anisotropy_energy_meV_per_magnetic_atom": 1.1, "easy_axis": "c", "direction_is_clear_of_the_k_point_error": true, "spin_magnetisation_T": 0.06, "orbital_moments_μB": {"spins along c": {"Y1": -0.002, "Co": 0.069}, "spins along a": {"Y1": -0.009, "Co": 0.077}}}, "ground_state": {"method": "r²SCAN", "program": "dft", "energy_above_hull_meV_per_atom": 46, "magnetic_order": "ferromagnetic"}, "notes_on_the_results": {"notes": ["Spin–orbit coupling is added to the collinear state by second variation. In r²SCAN the spin moments within atomic spheres are Y1 −0.14, Co 1.64 μB.", "The easy axis is c. Spins at right angles to it, along a, cost 1.06 meV per magnetic atom more, so K = 0.96 MJ/m³, to within about 0.13 from the k-points and how they are summed.", "In meV per magnetic atom, the energy along a less that along c is made of +0.79 from spin–orbit coupling in second variation with smearing, +0.28 from removing the smearing and −0.01 from the dipolar fields between the atoms (without a sample's shape). Half the change in each element's spin–orbit energy is Y −0.07, Co −0.11, Au +0.73. That splits what two elements cause together equally between them, and would add up to the first part if second order were exact.", "Orbital moments are means over a site's atoms, projected on orthogonalised (Löwdin) atomic orbitals, in second variation, and positive where parallel to the atom's spin.", "The anisotropy field 2|K|/M would be 37.8 T and the hardness 17.25, but no field, magnetic hardness or energy product is given as a value where μ₀M is under 0.2 T.", "The dipolar part is summed over the spin density of the run without spin–orbit coupling. It leaves out each atom's field on itself, taking an atom to be all the points that lie nearest to it.", "In its projected form, r²SCAN sees the spin density only along the direction that is being tested, so a tilt of the spins away from that direction has no exchange field.", "The finest k-mesh has 9,801 points. The directions' energies are summed on it by tetrahedra, which have no smearing but converge more slowly with the k-mesh. The density, the spin and orbital moments and the elements' shares have a Gaussian smearing of 0.1 eV. The PAW data and the cutoff, of 561 eV, are the defaults of the DFT code."]}, "run_times": {"this_property": ["r²SCAN single point (8 atoms, 363 k-points, spin-polarised): 26 s on 4 vCPUs (Intel Xeon).", "NumPy and SciPy, dipolar sum over the spin density: 4 s on 4 vCPUs (Intel Xeon).", "r²SCAN single point with force-theorem magnetic anisotropy, continued from the converged state, 2 runs (8 atoms, 363 k-points, spin-polarised): 3.5 min (2,904-point k-mesh for the non-self-consistent bands) and 7.9 min (9,801-point k-mesh for the non-self-consistent bands) on 4 vCPUs (Intel Xeon).", "Together these used 48 vCPU-minutes."]}}